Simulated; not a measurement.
{"material": "amorphous Zn₆₉In₁₆Mg₁₅ oxide", "family": "amorphous oxide semiconductors", "design": {"base": "Zn", "second": "In", "second_percent": 16, "third": "Mg", "third_percent": 15, "fourth": null, "fourth_percent": 0}, "nominal_atomic_percent": {"In": 7.69, "Mg": 7.21, "O": 51.92, "Zn": 33.17}, "method": "The learned potential PET-MAD-S 1.6 cooled 6 melts of about 102 atoms (starting temperature 2300 to 3300 K) at 52 to 210 K/ps, with its pressure corrected to DFT's, to 45% of their starting temperature, and then to 300 K in a few ps. r²SCAN+rVV10 then relaxed each glass's atoms and volume at 0 K. Springs kept the hot anions from pairing. So fast a quench leaves more disorder than a real glass has, and the composition may really crystallise or unmix. VASP then calculated the cells in r²SCAN+rVV10 at one k-point, without spin. A cell counts as relaxed if no force is over 0.15 eV/Å. A learned potential proposes how the ions follow a strain or a field, and directions in which it slides are pinned. That can leave one cell's modulus a fifth too high. The moduli are Voigt's averages, an upper bound. Neighbours are counted within 1.32 times the cation's usual distance to its three nearest anions, and their means are over the cations. The mean bond length averages each kind of bond's median. The formation energy is from the elements' crystals and molecules, whose runs had their own cutoff and k-meshes, with no correction. The electrons' responses are plain r²SCAN's. ε∞ is from our DFT code, by perturbation theory on a 3×3×3 mesh, with the cells as VASP had relaxed them. The ions' part of κ is VASP's, with Born charges from a finite field at one k-point. The spectrum is VASP's, of independent electrons on a 3×3×3 mesh, with the empty bands raised by HSE06's shift. Tauc's line is fitted where α is 30,000 to 200,000 per cm, and no gap is given where it ends well below the cells' lowest transitions. The index is at 633 nm, from our DFT code's ε∞, with that spectrum's dispersion.", "check_against_measurements": {"summary": "Against measurements on dense films and bulk glasses of oxides and oxynitrides, this method's mean error, and its root-mean-square error in a change, were: density 1% low and 5% (45 cases); Young's modulus 18% low and 21% (29 cases); index 1% high and 3% (34 cases); dielectric constant κ 3% low and 37% (76 cases); Tauc gap 13% low and 23% (31 cases, and 1 with no value). Over amorphous materials of all sorts, they were 1% high and 2% for 50 bond lengths, and 1% high and 13% for 53 coordination numbers. No formation energy or thermal conductivity was compared. Those cases had ε∞ from VASP's finite field at one k-point, so the index and κ with our DFT code's ε∞ haven't been compared with measurements.", "properties": {"density": {"bar": "met", "least_change_taken_as_resolved": "12%"}, "Young's modulus": {"bar": "missed, with an error in a change of 21% (23% among films), against a bar of 11% and 64% for predicting no change", "least_change_taken_as_resolved": "26%"}, "refractive index": {"bar": "missed, with an error in a change of 4.1% among films, against a bar of 3.5% and 19% for predicting no change", "least_change_taken_as_resolved": "7%"}, "dielectric constant κ": {"bar": "missed, with an error in a change of 37% (45% among films), against a bar of 15% and 90% for predicting no change", "least_change_taken_as_resolved": "57%"}, "mean bond length": {"bar": "missed, with an error in a change of 2.7% among films, against a bar of 2% and 22% for predicting no change", "least_change_taken_as_resolved": "4%"}, "mean coordination number": {"bar": "missed, with an error in a change of 13% (15% among films), against a bar of 10% and 69% for predicting no change", "least_change_taken_as_resolved": "17%"}}}, "density_g_per_cm3": {"mean": 5.49, "standard_error": 0.031, "cells": 6}, "youngs_modulus_gpa": {"mean": 97.015, "standard_error": 2.883, "cells": 6}, "refractive_index": {"mean": 2.111, "standard_error": 0.003, "cells": 4}, "static_dielectric_constant": {"mean": 12.14, "standard_error": 0.636, "cells": 4}, "mean_coordination": {"mean": 4.379, "standard_error": 0.056, "cells": 6}, "mean_bond_length_angstrom": {"mean": 2.022, "standard_error": 0.006, "cells": 6}, "formation_energy_ev_per_atom": {"mean": -1.755, "standard_error": 0.008, "cells": 6}, "reuss_lower_bound_on_youngs_modulus_gpa": 89.361, "neighbours": {"In": {"O": {"number": 5.354, "median_distance_angstrom": 2.151}}, "Mg": {"O": {"number": 4.605, "median_distance_angstrom": 2.013}}, "O": {"In": {"number": 0.811, "median_distance_angstrom": 2.151}, "Mg": {"number": 0.625, "median_distance_angstrom": 2.013}, "Zn": {"number": 2.612, "median_distance_angstrom": 1.984}}, "Zn": {"O": {"number": 4.099, "median_distance_angstrom": 1.984}}}, "notes_on_the_results": {"remarks": ["2 of the 6 melts showed Bragg peaks at first, and ended amorphous only when cooled again, faster.", "HSE06's highest filled and lowest empty levels at Γ, which may be a defect's, lie 2.29, 2.44, 2.26, 2.37 eV apart in the cells. It puts the six levels on each side of the gap 1.23 eV further apart, on average, than r²SCAN does.", "No Tauc gap is given, since the fitted line ends below the cells' lowest transitions.", "The cells' own indices are 2.116, 2.108, 2.117, 2.104, and those cells' mean density is 5.501 g/cm³."]}, "run_times": ["r²SCAN response to a field in our DFT code, 4 runs (100 to 104 atoms): 26 to 34 s each on one H100."]}